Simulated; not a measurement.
{"formula": "YZrAu", "space_group": "P2_1/m", "property": "electric field gradients and quadrupole couplings", "method": {"name": "r²SCAN", "program": "dft", "known_error": "These runs use the DFT code's usual PAW data, as the ground state did."}, "notes": ["The gradients are for atoms at rest. Vzz is the tensor's principal value of largest size. A coupling is the size of eQVzz/h, for the isotope's tabulated quadrupole moment Q (Stone, IAEA, INDC(NDS)-0833, 2021).", "Spin–orbit coupling is left out, which can move the gradients at and beside Au. In our tests it moved some heavy elements' by next to nothing, and Bi's in Bi₂Se₃ by over half.", "The gradients are those of the magnetic state, whose order, uneven filling of the orbitals or slight distortion can give a site a gradient or an asymmetry that the structure's symmetry forbids. Where it makes a site's atoms differ, the largest is given. An NQR line leaves out the hyperfine field of that order, which would split it."], "caution": "Some of these results are doubtful; see the notes after them.", "values": {"sites": {"Y": {"Vzz_1e21_V_per_m2": 4.36, "asymmetry": 0.27}, "Zr": {"Vzz_1e21_V_per_m2": 7.38, "asymmetry": 0.22, "isotope": "91Zr", "quadrupole_coupling_size_MHz": 31.4, "highest_NQR_line_MHz": 9.33}, "Au": {"Vzz_1e21_V_per_m2": 23.5, "asymmetry": 0.2, "Vzz_axis": "at 28° to its shortest bond (to Zr)", "isotope": "197Au", "quadrupole_coupling_size_MHz": 311, "highest_NQR_line_MHz": 157}}}, "structure": {"cell": {"a": 3.722, "b": 4.71, "c": 8.222, "beta": 93.75}, "sites": [["Y", "2e", 0.2191, 0.25, 0.1497], ["Zr", "2e", 0.7554, 0.25, 0.5281], ["Au", "2e", 0.278, 0.25, 0.7832]], "relaxed_in": "r²SCAN", "starting_structure": "a calculated one from the Alexandria database"}, "ground_state": {"method": "r²SCAN", "program": "dft", "energy_above_hull_meV_per_atom": 81, "magnetic_order": "ferromagnetic", "kind_of_order_is_decided_in_this_method": false}, "notes_on_the_results": {"notes": ["By Löwdin's projections in the DFT code, Au's d orbitals hold 9.51 electrons, and dxy + dx²−y² − (dxz + dyz)/2 − dz² is −0.01, with z along the axis of Vzz. These counts move charge from anions to cations, so they compare only between sites with like neighbours, and to about 0.03 electron. A positive imbalance makes Vzz more positive, but uneven p orbitals, which aren't counted, often outweigh it.", "The gradient at Au is less sure than the known error says. Those of linear gold(I) were 11 to 38% too small, and those of square-planar gold(III) up to 1.9 mm/s off, most of all where the measured one is near zero.", "At Y and Zr, a coarser mesh of k-points may change the gradient by up to a quarter, or by 0.04 × 10²¹ V/m² where it is small.", "The remaining notes are on the crystal's structure and ground state.", "The magnetic order is undecided, since the lowest states are too close to rank with confidence. DFT often gives a metal weak moments that the real one lacks, so this one's may not be real."]}, "run_times": {"this_property": ["r²SCAN single point with electric field gradients (6 atoms, 2,688 k-points, spin-polarised): 91 s on 16 vCPUs (Intel Xeon).", "r²SCAN single point with electric field gradients on a coarser k-mesh as a check (6 atoms, 1,320 k-points, spin-polarised): 56 s on 16 vCPUs (Intel Xeon).", "r²SCAN single point (6 atoms, 640 k-points, spin-polarised): 59 s on 16 vCPUs (Intel Xeon).", "Together these used 55 vCPU-minutes."]}}